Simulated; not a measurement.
{"about": "The threshold displacement energy is the least kinetic energy that one atom of a crystal has to be given for a defect to be left behind. It decides which ions and electrons damage the crystal in plasma etching, ion implantation and electron microscopy, and it depends strongly on the direction of the kick.", "case": "Si, bonded to 4 Si, in Si (diamond structure), kicked in one direction (random direction 11, along [0.29 0 −1], 44° from pointing at a bonded neighbour)", "series": ["Displacing Si, bonded to 4 Si, in Si (diamond structure), as the kick's direction (indexed in cubic axes) changes", "Displacing an atom A, bonded to 4 A, in crystals A of the diamond structure, with the kick's direction fixed (random direction 11, along [0.29 0 −1], 44° from pointing at a bonded neighbour), as the crystal changes"], "method": "Born–Oppenheimer molecular dynamics in r²SCAN, in VASP (plane waves to 300 eV, the PAW files Si, one mean-value k-point, no spin, and Gaussian smearing of 0.1 eV), in a cell of 144 atoms at the lattice constants of r²SCAN. One atom of the relaxed crystal is given the kick, and our own velocity Verlet integrator moves the atoms on VASP's forces. Friction on the half of the atoms that lie farthest from the kick stands in for the rest of the crystal. A trajectory ends once every atom is back on a site of its own element, though not necessarily its first one, or once the damage has stopped changing. In this crystal the damage was watched for twice as long as in others, and wasn't relaxed, so it's read from the last, warm frame. Its thresholds may therefore be too low. In a test with a classical potential, 2 of the 18 vacancies that this rule found healed when they were relaxed, and one became a bond defect. In this crystal's own trajectories, some damage healed only after 0.6 to 1.2 ps, but all 16 of the thresholds' pairs that were followed to about 3 ps lasted. The kick is raised in strides of 20%, or more while no atom gets far, and the first stride that leaves damage is halved. Where an atom first went over 1.8 bonds and came back, at under two thirds of the threshold, the kicks 9.5% on either side are tried too.", "limits": "The nuclei are classical and start at rest, with no thermal or zero-point motion, which would blur the threshold. The electrons stay in their lowest state without spin, so excited states and doping play no part. The cell as a whole is neutral, though a vacancy and an interstitial in it can take opposite charges. Damage counts as lasting if it's still there at the end, however small the barrier to its healing, so much of it may not survive at room temperature. A stronger kick doesn't always leave more damage, and a narrow window of damage can be missed between the kicks that were tried, or below them.", "tests_of_the_method": "The cell's size, the friction and the rules for ending a trajectory were tested without DFT, on 180 thresholds in eight classical models of Si, diamond, SiC, GaN, CdTe, quartz and MgO, against longer runs in cells of about 4,000 atoms with no friction, and with the damage relaxed in both. Of the thresholds for any damage, 60% were the same and 86% within 20%, but 8% differed by over a factor of 1.5, and those for a vacancy and an interstitial did about as well. In the same models a search in steps of 9.5% found a lower window of damage in a tenth of the cases, a median 30% lower. The PAW files' errors at short range are from two free atoms' energy in r²SCAN, in VASP at 400 eV, less that with all electrons, in PySCF. Of 24 relaxed vacancy–interstitial pairs that were drawn at random (in Al2O3, AlN, GaAs, Ge, MgO, Si3N4, SiC, SiGe, SiO2), and run for 0.5 ps at about 250 K, 24 lasted. ", "lab_check": "In tetrahedral semiconductors this method passed its check against measurements. It sets r²SCAN's least threshold for a vacancy and an interstitial, over 10 to 16 directions, against one study's least threshold for each atom, as measured by irradiation with electrons: Si in Si, 10.4 against 12.9 eV (−19%, Loferski and Rappaport, Phys. Rev. 111, 432 (1958)); Ge in Ge, 9.52 against 14.5 eV (−34%, Loferski and Rappaport, Phys. Rev. 111, 432 (1958)); C in diamond, 31.1 against 35 eV (−11%, Phys. Rev. B 14, 3690 (1976)); C in SiC (3C), 18 against 21 eV (−14%, Limoge, C. R. Physique 9, 370 (2008)); As in GaAs, 10.4 against 10 eV (+4%, Barry et al., IEEE Trans. Nucl. Sci. 37, 1726 (1990)); P in InP, 10.4 against 8 eV (+30%, Massarani and Bourgoin, Phys. Rev. B 34, 2470 (1986)); Ga in GaN, 23.7 against 19 eV (+25%, IEEE Trans. Nucl. Sci. (2002)). The median error is 19%, against a pass mark of 25%. Of the 13 pairs whose measured values differ by a factor of 1.5 or more, 11 are in the right order, against a mark of 80%, and the error in their log ratios is 32% of those ratios' size, against a mark of 50%. Our rule for an empty site was changed after InP's first results had been seen. That is 7 of the 14 atoms that were planned, and the rest were left out for their cost and their little use in chips. Indium in InP wasn't among them, as its two measurements disagree (3 to 4 eV, and 6.7), but our 10.4 eV is at least 55% over both, and with 6.7 the pairs' order would just miss its mark. Our damage may be among any element and has to last only a picosecond or less, whereas a measurement is put down to one element, and sees only defects that last far longer.", "crystal_in_r²SCAN": {"name": "Si (diamond structure)", "axes_in_which_directions_are_indexed_Å": {"a": [5.44, 0.0, 0.0], "b": [0.0, 5.44, 0.0], "c": [0.0, 0.0, 5.44]}, "volume_per_atom_Å³": 20.12, "masses_Da": {"Si": 28.08}, "shortest_distance_between_the_supercell's_images_Å": 15.9, "the_struck_atom's_bonds_Å": {"Si": [2.36, 2.36, 2.36, 2.36]}, "the_struck_atom's_Bader_charge": 0.0, "mean_Bader_charges": {"Si": 0.0}}, "direction": {"name": "random direction 11, along [0.29 0 −1], 44° from pointing at a bonded neighbour", "unit_vector": [0.276, -0.002, -0.961], "atoms_near_its_line": [{"element": "Si", "ahead_Å": 0.93, "aside_Å": 2.17}, {"element": "Si", "ahead_Å": 1.69, "aside_Å": 1.64}, {"element": "Si", "ahead_Å": 3.37, "aside_Å": 1.86}, {"element": "Si", "ahead_Å": 4.29, "aside_Å": 1.38}]}, "threshold_displacement_energy_in_r²SCAN": {"for_any_lasting_damage": {"eV": 23.7, "between_eV": [22.6, 24.8]}, "for_a_vacancy_and_an_interstitial": {"eV": 23.7, "between_eV": [22.6, 24.8]}, "about": "Each is the middle of the two kicks that it lies between. The second needs an empty site: one that is left over when as many sites as possible are each given an atom of their own, within 0.8 of their shortest bond, or 0.65 for an atom of another element that has a nearer site. Since this crystal's frames are warm, the atom that started on a site also fills it from within a whole bond, if it's on no other site. The second is usually sought up to three times the first, or 153 eV. The first also counts switched bonds and swapped atoms. Either counts damage among any of the crystal's elements, and not only the struck one."}, "kicks_tried_in_r²SCAN": [{"kick_eV": 6.91, "outcome": "no damage: the crystal healed", "farthest_move_of_the_struck_atom_Å": 1.51, "most_kinetic_energy_of_another_atom_eV": 1.2, "fs": 110, "steps": 31, "drift_in_energy_as_percent_of_the_kick": 0.1}, {"kick_eV": 9.95, "outcome": "no damage: the crystal healed", "farthest_move_of_the_struck_atom_Å": 2.34, "most_kinetic_energy_of_another_atom_eV": 2.7, "fs": 256, "steps": 75, "drift_in_energy_as_percent_of_the_kick": 0.0}, {"kick_eV": 11.9, "outcome": "no damage: the crystal healed", "farthest_move_of_the_struck_atom_Å": 2.64, "most_kinetic_energy_of_another_atom_eV": 2.0, "fs": 208, "steps": 68, "drift_in_energy_as_percent_of_the_kick": 0.0}, {"kick_eV": 14.3, "outcome": "no damage: the crystal healed", "farthest_move_of_the_struck_atom_Å": 2.89, "most_kinetic_energy_of_another_atom_eV": 2.3, "fs": 348, "steps": 99, "drift_in_energy_as_percent_of_the_kick": -0.4}, {"kick_eV": 17.2, "outcome": "no damage: the crystal healed", "farthest_move_of_the_struck_atom_Å": 3.16, "most_kinetic_energy_of_another_atom_eV": 3.6, "fs": 340, "steps": 107, "drift_in_energy_as_percent_of_the_kick": -0.5}, {"kick_eV": 20.6, "outcome": "no damage: the crystal healed", "farthest_move_of_the_struck_atom_Å": 3.44, "most_kinetic_energy_of_another_atom_eV": 5.1, "fs": 324, "steps": 112, "drift_in_energy_as_percent_of_the_kick": -0.5}, {"kick_eV": 22.6, "outcome": "no damage: the crystal healed", "farthest_move_of_the_struck_atom_Å": 3.56, "most_kinetic_energy_of_another_atom_eV": 5.9, "fs": 343, "steps": 125, "drift_in_energy_as_percent_of_the_kick": -0.7}, {"kick_eV": 24.8, "outcome": "damage (empty sites: 1 Si; atoms midway into an empty site, as part of a split vacancy: 1 Si; atoms between sites or sharing one: 1 Si)", "farthest_move_of_the_struck_atom_Å": 4.63, "most_kinetic_energy_of_another_atom_eV": 6.7, "fs": 911, "steps": 226, "drift_in_energy_as_percent_of_the_kick": -0.6}], "course_of_the_weakest_damaging_kick_in_r²SCAN": {"kick_eV": 24.8, "columns": ["fs", "the struck atom's distance from its site, Å", "its kinetic energy, eV", "the cell's potential energy, eV"], "rows": [[3.47, 0.45, 23.45, 1.34], [5.26, 0.67, 21.9, 2.84], [8.07, 1.01, 19.17, 5.27], [11.07, 1.34, 17.16, 6.48], [16.33, 1.89, 16.13, 6.35], [25.16, 2.77, 12.36, 10.27], [36.24, 3.42, 3.62, 11.88], [55.14, 3.66, 0.33, 14.09], [82.2, 3.41, 0.34, 18.74]], "highest_potential_energy": {"eV": 19.86, "as_percent_of_the_kick": 80, "fs": 106.0, "the_struck_atom's_distance_from_its_site_Å": 3.13}, "most_kinetic_energy_of_another_atom": {"element": "Si", "eV": 6.74, "fs": 36.2}, "closest_approaches_Å": {"Si–Si": 1.66}, "error_of_the_PAW_files_for_two_free_atoms_that_close_as_percent_of_the_kick": {"Si–Si": -0.3}}, "what_it_leaves_in_r²SCAN": {"kick_eV": 24.8, "the_struck_atom_ends": "on another site of its own element, 4.2 Å from its start", "empty_sites": [{"element": "Si", "from_the_struck_atom's_site_Å": 2.36}], "atoms_out_of_place": 2, "those_atoms": [{"atom": "another Si (number 86)", "moved_Å": 4.8, "nearest_site": "Si", "from_that_site_Å": 2.27, "from_the_nearest_empty_site_or_its_periodic_image_Å": 7.02, "neighbours_Å": [["Si", 2.38], ["Si", 2.43], ["Si", 2.46], ["Si", 2.49], ["Si", 2.66], ["Si", 2.73], ["Si", 2.75]]}, {"atom": "another Si (number 92)", "moved_Å": 1.23, "nearest_site": "Si", "from_that_site_Å": 1.15, "from_the_nearest_empty_site_or_its_periodic_image_Å": 1.15, "neighbours_Å": [["Si", 2.54], ["Si", 2.61], ["Si", 2.66], ["Si", 2.68], ["Si", 2.77], ["Si", 2.78]], "note": "It's the middle of a split vacancy."}], "atoms_that_took_a_like_atom's_site": 3}, "energies_by_method": {"about": "Single points in VASP, without spin, on the r²SCAN structures from the kick of 24.8 eV, each less the perfect cell's energy in the same method. They show how far the methods agree on the energies behind the threshold, and aren't thresholds themselves.", "potential_energy_of_its_highest_frame": {"r²SCAN": {"eV": 19.86}, "PBEsol": {"eV": 16.73, "percent_over_r²SCAN": -15.8}, "RPBE": {"eV": 17.81, "percent_over_r²SCAN": -10.3}, "HSE06": {"eV": 20.46, "percent_over_r²SCAN": 3.0}, "with_other_settings": {"r²SCAN on four k-points": {"eV": 19.7, "percent_over_r²SCAN": -0.8}}, "the_methods_agree_on_its_sign": true}}, "projectiles_from_r²SCAN's_threshold_for_any_damage": {"about": "The least energy with which each could hand a free atom of this element 23.7 eV, in one head-on collision. These aren't a real ion's thresholds: it loses energy on its way in and pushes on several atoms at once, but in a compound can hand on more by way of another element's atom.", "ions_eV": {"H": 177.0, "He": 54.3, "B": 29.5, "F": 24.6, "Ar": 24.4, "As": 29.9, "Xe": 40.8}, "electron_keV": 245.0}, "further_tests": ["When the r²SCAN trajectory of the kick of 24.8 eV was followed further, the crystal still had a vacancy after 3.1 ps."], "doubts": ["Some of these results are doubtful; see the notes after them."], "structures": {"about": "Lengths are in Å, positions are Cartesian, and atoms are counted from 0.", "primitive_cell": {"symbols": ["Si", "Si"], "cell": [[0.0, 2.72, 2.72], [2.72, 0.0, 2.72], [2.72, 2.72, 0.0]], "positions": [[4.0801, 4.0801, 4.0801], [0.0, 0.0, 0.0]]}, "struck_atom_of_the_primitive_cell": 0, "supercell_in_primitive_vectors": [[-5, 2, 2], [-2, 5, -1], [-1, -2, -2]], "struck_atom_of_the_supercell": {"number": 0, "starts_at": [12.24, -17.68, -4.08]}, "supercell_after_the_kick_of_24.8_eV": {"symbols": ["Si", "Si", "Si", "Si", "Si", "Si", "Si", "Si", "Si", "Si", "Si", "Si", "Si", "Si", "Si", "Si", "Si", "Si", "Si", "Si", "Si", "Si", "Si", "Si", "Si", "Si", "Si", "Si", "Si", "Si", "Si", "Si", "Si", "Si", "Si", "Si", "Si", "Si", "Si", "Si", "Si", "Si", "Si", "Si", "Si", "Si", "Si", "Si", "Si", "Si", "Si", "Si", "Si", "Si", "Si", "Si", "Si", "Si", "Si", "Si", "Si", "Si", "Si", "Si", "Si", "Si", "Si", "Si", "Si", "Si", "Si", "Si", "Si", "Si", "Si", "Si", "Si", "Si", "Si", "Si", "Si", "Si", "Si", "Si", "Si", "Si", "Si", "Si", "Si", "Si", "Si", "Si", "Si", "Si", "Si", "Si", "Si", "Si", "Si", "Si", "Si", "Si", "Si", "Si", "Si", "Si", "Si", "Si", "Si", "Si", "Si", "Si", "Si", "Si", "Si", "Si", "Si", "Si", "Si", "Si", "Si", "Si", "Si", "Si", "Si", "Si", "Si", "Si", "Si", "Si", "Si", "Si", "Si", "Si", "Si", "Si", "Si", "Si", "Si", "Si", "Si", "Si", "Si", "Si"], "cell": [[10.8802, -8.1601, -8.1601], [10.8802, -8.1601, 8.1601], [-10.8802, -8.1601, -8.1601]], "positions": [[13.46, -16.49, -7.96], [8.2, -21.78, -8.16], [17.64, -14.95, -1.3], [12.48, -17.6, -4.25], [6.81, -12.3, -9.48], [2.72, -16.37, -13.55], [9.5, -12.23, -6.81], [5.47, -16.34, -10.86], [9.5, -14.9, -4.07], [5.48, -18.96, -8.11], [12.27, -12.2, -4.07], [8.19, -16.31, -8.14], [12.24, -14.9, -1.26], [8.34, -18.99, -5.41], [14.98, -12.21, -1.29], [10.87, -16.3, -5.37], [17.7, -9.55, -1.37], [13.59, -13.63, -5.43], [17.75, -12.19, 1.34], [13.51, -16.28, -2.61], [20.52, -9.45, 1.26], [16.33, -13.58, -2.66], [4.08, -9.57, -9.55], [0.27, -13.51, -13.74], [6.87, -9.5, -6.81], [2.79, -13.52, -10.96], [9.65, -6.72, -6.79], [5.4, -10.96, -10.85], [6.78, -12.23, -4.09], [2.71, -16.28, -8.22], [9.51, -9.54, -4.05], [5.45, -13.63, -8.14], [12.24, -6.8, -4.05], [8.18, -10.9, -8.19], [9.54, -12.27, -1.38], [5.48, -16.36, -5.44], [12.24, -9.53, -1.36], [8.15, -13.6, -5.44], [14.98, -6.76, -1.4], [10.87, -10.9, -5.43], [12.22, -12.21, 1.38], [8.18, -16.25, -2.66], [14.93, -9.47, 1.35], [10.93, -13.58, -2.77], [17.69, -6.8, 1.36], [13.64, -10.87, -2.69], [17.75, -9.47, 4.12], [13.61, -13.56, 0.05], [1.34, -9.53, -6.81], [-2.64, -13.63, -10.91], [4.07, -6.84, -6.86], [0.16, -10.8, -11.0], [4.03, -9.55, -4.11], [-0.01, -13.58, -8.18], [6.77, -6.87, -4.04], [2.73, -10.89, -8.19], [9.76, -4.13, -4.11], [5.42, -8.22, -8.17], [6.68, -9.58, -1.22], [2.73, -13.61, -5.52], [9.5, -6.82, -1.26], [5.47, -10.86, -5.48], [12.29, -4.11, -1.38], [8.22, -8.11, -5.43], [6.76, -12.23, 1.34], [2.72, -16.33, -2.78], [9.46, -9.53, 1.36], [5.47, -13.65, -2.75], [12.22, -6.8, 1.31], [8.1, -10.88, -2.68], [15.0, -4.09, 1.34], [10.85, -8.15, -2.67], [12.22, -9.51, 4.04], [8.17, -13.58, 0.0], [14.96, -6.81, 4.05], [10.85, -10.87, -0.01], [17.66, -6.77, 6.86], [13.61, -10.86, 2.71], [-1.38, -6.8, -6.8], [-5.53, -10.83, -10.83], [1.3, -6.84, -4.04], [-2.72, -10.89, -8.17], [4.01, -4.1, -4.07], [0.01, -8.16, -8.17], [1.42, -9.52, -1.38], [-2.77, -13.66, -5.4], [6.83, -3.97, -4.09], [-0.08, -10.88, -5.51], [6.81, -4.09, -1.35], [2.71, -8.14, -5.45], [9.6, -1.39, -1.41], [5.41, -5.48, -5.46], [3.26, -10.15, 2.03], [-0.01, -13.66, -2.76], [6.63, -6.91, 1.49], [2.74, -10.91, -2.8], [9.46, -4.13, 1.33], [5.36, -8.15, -2.62], [6.71, -9.54, 4.12], [2.8, -13.62, -0.09], [9.49, -6.85, 4.1], [5.22, -10.88, 0.21], [12.23, -4.06, 4.03], [8.07, -8.13, 0.07], [12.29, -6.79, 6.79], [8.09, -10.87, 2.77], [15.08, -4.07, 6.67], [10.85, -8.15, 2.68], [-1.39, -4.06, -4.08], [-5.44, -8.16, -8.14], [-1.3, -6.82, -1.41], [-5.42, -10.86, -5.45], [1.35, -4.06, -1.34], [-2.74, -8.13, -5.41], [4.0, -1.29, -1.29], [-0.01, -5.44, -5.4], [1.24, -6.82, 1.37], [-2.73, -10.91, -2.7], [4.11, -4.1, 1.38], [0.0, -8.23, -2.74], [6.82, -1.35, 1.36], [2.72, -5.48, -2.66], [4.09, -6.8, 4.14], [0.04, -10.99, -0.06], [6.75, -4.1, 4.08], [4.05, -6.91, -1.24], [9.5, -1.35, 4.05], [5.48, -5.5, 0.02], [9.51, -4.15, 6.75], [5.13, -8.39, 2.81], [12.58, -3.82, 9.39], [8.11, -8.2, 5.45], [-1.35, -1.37, -1.36], [-5.45, -5.43, -5.4], [1.35, -1.38, 1.39], [-2.67, -5.46, -2.71], [4.08, 1.36, 1.41], [0.02, -2.74, -2.72], [4.12, -1.41, 4.09], [0.01, -5.4, 0.03], [6.78, 1.39, 4.09], [2.73, -2.75, 0.03], [4.0, 4.25, 3.89], [0.03, -0.04, -0.02]]}}, "notes_on_the_results": {"doubts": ["At 24.8 eV the interstitial went so far that it ends nearer a periodic image of its vacancy than the vacancy itself."]}, "run_times": ["r²SCAN relaxation of the crystal's own cell in VASP (2 atoms): 25 s on 16 vCPUs (AMD EPYC).", "r²SCAN relaxation in VASP (144 atoms): 186 s on 32 vCPUs (AMD EPYC).", "a leg of a r²SCAN trajectory in VASP, 10 runs (144 atoms): 296 to 3,629 s each on 32 vCPUs (AMD EPYC, Intel Xeon).", "single points in VASP (r²SCAN, PBEsol, RPBE), 2 runs (144 atoms): 131 to 143 s each on 32 vCPUs (AMD EPYC, Intel Xeon).", "single point in VASP (r²SCAN), 2 runs (144 atoms): 184 to 281 s each on 32 vCPUs (Intel Xeon).", "single points in VASP (r²SCAN, HSE06), 2 runs (144 atoms): 1,160 to 1,165 s each on 32 vCPUs (AMD EPYC, Intel Xeon).", "r²SCAN single point in VASP, with Bader's charges by critic2 (144 atoms): 74 s on 32 vCPUs (AMD EPYC)."]}